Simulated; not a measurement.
{"formula": "AgMg2AlSe4", "space_group": "I-42m", "property": "spin–orbit splittings at the band edges", "method": {"name": "r²SCAN with spin–orbit coupling", "program": "dft", "known_error": "In our tests on 11 semiconductors with no atom heavier than tellurium, r²SCAN's split-off energies were typically 5% under the measured ones (in Carrier and Wei, arXiv:cond-mat/0403409), while its gaps are usually too narrow, and its spin splittings have had only one test against measurement (Sakano et al., arXiv:1205.3005)."}, "notes": ["The bands, and so the gap, were made self-consistent with spin–orbit coupling, with no atom moved.", "Coordinates of k are in the reciprocal axes of the conventional cell.", "The remaining notes are on the crystal's structure and ground state.", "r²SCAN+rVV10 puts Cu's and Ag's filled d levels too high, so such a compound's gap is typically 0.6 to 1.1 eV too narrow, and can close."], "values": {"r²SCAN_gap_without_the_coupling_eV": 2.43, "r²SCAN_gap_with_the_coupling_eV": 2.41, "valence_top_at": "near k = (0.58, 0, 0.01)", "conduction_bottom_at": "Γ", "valence_spin_splitting_meV": 19, "conduction_spin_splitting_meV": 0, "conduction_spin_splitting_coefficient_α_eV_Å": "under 0.05"}, "structure": {"cell": {"a": 5.971, "c": 11.289}, "sites": [["Ag", "2a", 0, 0, 0], ["Mg", "4d", 0, 0.5, 0.25], ["Al", "2b", 0, 0, 0.5], ["Se", "8i", 0.2305, 0.2305, 0.3775]], "relaxed_in": "r²SCAN+rVV10", "starting_structure": "a calculated one from the Alexandria database"}, "ground_state": {"method": "r²SCAN+rVV10", "program": "dft", "energy_above_hull_meV_per_atom": 10, "magnetic_order": "none"}, "notes_on_the_results": {"notes": ["Without the coupling, neither edge is a threefold level that lies clear of the other bands, so no split-off energy is given.", "Spins at the valence edge: the band's two branches lie 19 meV apart. The edge is a valley away from the k-points at which time reversal makes them meet, so it has no Rashba coefficient. Of such points the band comes nearest to the edge at Γ, 38 meV lower, near which its branches part by 2αk, with α of 0.28 eV Å across [0 0 1] and next to nothing along it.", "Spins at the conduction edge: the band's two branches lie within 1 meV of each other. Near Γ they have no splitting that is linear in k, or one with a coefficient under 0.05 eV Å."]}, "run_times": {"this_property": ["r²SCAN single point, 2 runs (8 atoms): 4 s (75 k-points) and 11 s (200 k-points) on 4 vCPUs (AMD EPYC).", "r²SCAN single point with band energies, 2 runs (8 atoms, 75 k-points): 6 s (bands at 10 k-points) and 14 s (bands at 50 k-points) on 4 vCPUs (AMD EPYC).", "r²SCAN+SOC single point with band energies (8 atoms, 75 k-points, with a search for the band edges): 2.3 min on 16 vCPUs (Intel Xeon).", "Together these used 40 vCPU-minutes."]}}